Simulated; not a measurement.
{"formula": "La4N2TeSe2", "space_group": "C2/m", "property": "Bader charges", "method": {"name": "r²SCAN+rVV10, with Bader's analysis of the density", "program": "our DFT code", "known_error": "In our tests on over 100 crystals, our DFT code's and VASP's mean charges of an element differed by 0.01 e in the median, and by about 0.3 e at most, in perchlorates, where our DFT code's match a calculation with all the electrons."}, "notes": ["Sites are numbered by element in the order of the structure's list, and are given only where an element's atoms differ by 0.05 e or more.", "A Bader charge is not an oxidation state: in a salt it's usually smaller, and in an alloy it also counts how the atoms share the space.", "Our own script averages the atoms' charges, and gives any maximum of the density on a bond between two like atoms of a non-metal or metalloid to those atoms.", "The values leave out spin–orbit coupling.", "The remaining notes are on the crystal's structure and ground state.", "The gap in r²SCAN+rVV10 is typically 20 to 30% too narrow, by our tests."], "structure": {"cell": {"a": 16.632, "b": 4.073, "c": 8.637, "beta": 119.39}, "sites": [["La", "4i", 0.2297, 0, 0.3081], ["La", "4i", 0.474, 0, 0.6875], ["N", "4i", 0.3267, 0, 0.6183], ["Te", "2a", 0, 0, 0], ["Se", "4i", 0.117, 0, 0.6704]], "relaxed_in": "r²SCAN+rVV10", "starting_structure": "a calculated one from the Alexandria database"}, "values": {"mean_charges_e": {"La": 1.81, "N": -1.66, "Te": -1.24, "Se": -1.33}, "charges_of_unlike_sites_e": {"La1": 1.86, "La2": 1.76}, "mean_basin_volumes_Å3": {"La": 23.4, "N": 16.4, "Te": 45.1, "Se": 40.7}}, "ground_state": {"method": "r²SCAN+rVV10", "program": "our DFT code", "energy_above_hull_meV_per_atom": 102, "magnetic_order": "none"}, "run_times": {"this_property": ["Our DFT code, r²SCAN+rVV10 single point with Bader charges (9 atoms, 200 k-points): 14 s on 16 vCPUs (AMD EPYC)."]}}